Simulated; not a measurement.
{"formula": "ZrNi4Rh", "space_group": "F-43m", "property": "magnetic ground state among collinear orders", "method": {"name": "r²SCAN", "program": "dft", "known_error": "On metals of V to Ni other than oxides and halides in our tests, it told rightly whether a magnet has a net moment or is an antiferromagnet in 82 of 96, made strong magnets' net moments 14% too large on average, and gave moments to 13 of 22 that have no magnetic order. Its competing phases and elements may have used any of our builds. Put on one zero, their energies agreed within 0.13 meV per atom in nine of ten, but about one magnetic run in fifty ended in another state."}, "notes": ["The moments are spins alone, and a site's is that within a sphere whose radius is about 0.4 of its atom's shortest bond.", "Moments that are too large can reverse the polarisation's sign, as they do in iron.", "In our tests r²SCAN made most magnetic metals' net moments too large, a few by over half. A weak moment can be several times too large, and even a large one may not be real."], "caution": "Some of these results are doubtful; see the notes after them.", "structure": {"cell": {"a": 6.712}, "sites": [["Zr", "4a", 0, 0, 0], ["Ni", "16e", 0.6235, 0.6235, 0.6235], ["Rh", "4c", 0.25, 0.25, 0.25]], "relaxed_in": "r²SCAN", "starting_structure": "a calculated one from the Alexandria database"}, "values": {"magnetic_order": "ferromagnetic", "kind_of_order_is_decided_in_this_method": true, "net_moment_μB_per_formula_unit": 1.95, "magnetisation_T": 0.3, "site_moments_μB": {"Zr": -0.15, "Ni": 0.49, "Rh": 0.5}, "spin_polarisation_at_fermi_level_percent": -51, "list_of_orders": [{"order": "parallel spins", "energy_meV_per_magnetic_atom": 0}, {"order": "spins opposed in half of the Ni–Ni pairs at 2.40 Å (0.4 μB on Ni and 0.2 μB on Rh)", "energy_meV_per_magnetic_atom": 17.1}, {"order": "spins opposed in 2/3 of the Ni–Ni pairs at 2.40 Å (0.3 μB on Ni and no moment on Rh)", "energy_meV_per_magnetic_atom": 18.2}, {"order": "no moments", "energy_meV_per_magnetic_atom": 22}]}, "ground_state": {"method": "r²SCAN", "program": "dft", "energy_above_hull_meV_per_atom": 0}, "notes_on_the_results": {"notes": ["By their coarse meshes of k-points, the list's energies can be several meV off.", "The polarisation is averaged over about 0.1 eV, and is negative since it favours the minority spin.", "DFT often gives a metal weak moments that the real one lacks, so this one's may not be real.", "This is the lowest state found from 11 collinear starts. The list's distances and energies, per Ni or Rh atom, are from rougher runs with fewer k-points, on the structure relaxed from parallel spins. With the two compared states relaxed and with the full k-points, the best other state lies 16.5 meV per Ni or Rh atom higher.", "The ground state leaves out spin–orbit coupling, which is strong on Rh, and can change or remove the moments, and with them the order and any gap."]}}